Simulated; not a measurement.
{"formula": "Ca3AsCl3", "space_group": "Pm-3m", "property": "doping limits", "method": {"name": "r²SCAN+rVV10 supercells of the charged native defects, at one k-point, corrected for their size, and set against HSE06's band edges", "program": "VASP 6.6.1, with our DFT code for the band edges and the permittivity, and pydefect 0.10.1 for the correction", "known_error": "Where two crystals' limits differed by 0.75 eV or more, the one with the lower value had reached the higher measured carrier density in 26 of 26 p-type pairs, mostly against three oxides, and 36 of 47 n-type ones, and in wide gaps the limits can be too hopeful by 0.7 eV or more."}, "notes": ["A limit is the Fermi level at which the first of these native defects costs nothing, and says nothing of whether a dopant dissolves or is shallow. The growth may be as rich in Cl as the element is at 0 K, and isn't limited by the hot gas.", "The remaining notes are on the crystal's structure and ground state.", "The gap in r²SCAN+rVV10 is typically 20 to 30% too narrow, by our tests."], "values": {"host_band_gap_eV": 2.73, "p_type_limit_above_valence_band_eV": 0.49, "n_type_limit_below_conduction_band_eV": -0.78, "growth_for_these_limits": "the best for each doping"}, "structure": {"cell": {"a": 5.716}, "sites": [["Ca", "3c", 0, 0.5, 0.5], ["As", "1b", 0.5, 0.5, 0.5], ["Cl", "3d", 0.5, 0, 0]], "relaxed_in": "r²SCAN+rVV10", "starting_structure": "a calculated one from the Materials Project"}, "ground_state": {"method": "r²SCAN+rVV10", "program": "our DFT code", "energy_above_hull_meV_per_atom": 0, "magnetic_order": "none"}, "notes_on_the_results": {"notes": ["The limits are from vacancies of Ca, As and Cl; interstitial Ca, As and Cl; the antisites Cl on As, Cl on Ca, As on Ca, Ca on Cl, Ca on As and As on Cl. Net charges are in brackets, with any spin. With its electrons paired, each is taken at its usual charges, or, if it has none, at growing charges of both signs, up to one that is too great for it, and beyond 4 only as far as its ions' full charges lead. Unpaired electrons are tried where one of those states has a level for them. A listed state needn't be the defect's stable one anywhere in the gap, and at a high charge may include carriers that the host traps beside it. The supercell has 56 atoms, and its images lie 11.4 Å apart. There, at one k-point, VASP relaxed 100 defect structures with PBEsol, and then, with r²SCAN+rVV10, each defect's best at each charge that it held. A relaxation stops, often at its first step in the second functional, once it is predicted to gain under 4 meV more in the first or 8 meV in the second, and that gain is counted. One that runs out of steps may have up to 50 meV left. The size correction (after Kumagai and Oba) uses a static permittivity of 9.4.", "Aligned by the mean electrostatic potential, HSE06's valence-band top lies 0.29 eV below r²SCAN+rVV10's, and its conduction-band bottom 0.31 eV above r²SCAN+rVV10's, whose gap is 2.12 eV with the supercell's settings. The chemical potentials are bounded by the crystal's competing phases, calculated in our DFT code with r²SCAN+rVV10 at 0 K. Any lower form of its own formula is ignored.", "p-type limit: 0.49 eV, counted from the valence-band top into the gap. With the Fermi level there, interstitial Ca (2+) costs nothing. This is in the growth that favours p-type doping most, with chemical potentials, counted from the elements at 0 K, of −2.48 eV for Ca, −0.15 eV for As and −2.97 eV for Cl, in equilibrium with solid CaCl₂ (structure by analogy) and solid CaAsCl (structure by analogy).", "In that growth, with the Fermi level at the valence-band top, the formation energies, in the order in which the donors would pin it, are −0.99 eV for interstitial Ca (2+), −0.22 eV for Cl on As (2+), 0.71 eV for Ca on Cl (3+), 1.93 eV for Ca on As (4+, spin 1/2), 0.98 eV for Ca on Cl (2+, spin 1/2), 0.53 eV for the Cl vacancy (+), 1.86 eV for Ca on As (3+), 1.90 eV for interstitial As (3+), 3.36 eV for Ca on As (5+), 2.83 eV for the As vacancy (3+), 1.94 eV for the As vacancy (2+, spin 1/2), 2.08 eV for interstitial As (2+, spin 1/2), 3.65 eV for Ca on As (2+, spin 1/2), 2.18 eV for Cl on As (+, spin 1/2), 2.42 eV for the As vacancy (+), 2.46 eV for Ca on Cl (+), 2.56 eV for interstitial As (+), 3.37 eV for As on Ca (+) and 6.22 eV for Ca on As (+, spin 1). Interstitial Ca (2+) has 6 Cl at 2.74 Å.", "n-type limit: −0.78 eV, counted from the conduction-band bottom into the gap, and so inside the band. Only with the Fermi level there would the Ca vacancy (2−) cost nothing. This is in the growth that favours n-type doping most, with chemical potentials, counted from the elements at 0 K, of 0.00 eV for Ca, −3.86 eV for As and −4.21 eV for Cl, in equilibrium with elemental Ca and solid CaCl₂ (structure by analogy).", "In that growth, with the Fermi level at the conduction-band bottom, the formation energies, in the order in which the acceptors would pin it, are 1.56 eV for the Ca vacancy (2−), 0.79 eV for interstitial Cl (−), 0.90 eV for the Cl vacancy (−), 2.82 eV for Cl on Ca (3−), 1.90 eV for As on Cl (2−), 3.13 eV for interstitial As (3−), 1.82 eV for the As vacancy (−), 3.70 eV for interstitial As (2−, spin 1/2), 4.19 eV for Cl on Ca (2−, spin 1/2), 6.94 eV for As on Ca (3−), 7.08 eV for Ca on As (3−), 2.67 eV for As on Cl (−, spin 1/2), 6.07 eV for Ca on As (2−, spin 1/2), 3.13 eV for the Ca vacancy (−, spin 1/2), 7.15 eV for As on Ca (2−, spin 1/2), 4.55 eV for interstitial As (−), 4.96 eV for Ca on As (−), 6.00 eV for Cl on Ca (−) and 7.92 eV for As on Ca (−, spin 1). Around the Ca vacancy (2−), its 2 nearest As (at first 2.86 Å away) move by under 0.05 Å on average, and its 4 nearest Cl (at first 2.86 Å away) move about 0.15 Å outwards.", "HSE06 often falls short in a gap this wide. DD-RSH-CAM, a hybrid whose exact exchange follows the crystal's screening in r²SCAN, puts the band edges 3.7 eV apart, by our DFT code and without spin–orbit coupling. With its edges in place of HSE06's, the same defects would give a p-type limit of 0.93 eV and an n-type limit of −0.27 eV. In our tests on four oxides and nitrides, published n-type limits lay within about 0.2 eV of DD-RSH-CAM's, and three p-type ones between the two hybrids'.", "Interstitial Cl (+), Cl on Ca (+), As on Ca (3+) and As on Ca (2+) are left out, since each doesn't hold that charge here, and takes electrons from the valence band or from distant atoms. The As vacancy (3−), the As vacancy (2−), As on Ca (5−), As on Ca (4−) and Ca on Cl (−) are left out, since each doesn't hold that charge here, and gives electrons to the conduction band or to distant atoms. A hole or an electron in a wide orbital that is made of a band's own states is taken to move with that band's edge from r²SCAN to HSE06. The formation energies above include that change, which is 0.31 eV for Cl on As (+, spin 1/2), 0.31 eV for Ca on As (+, spin 1) and 0.62 eV for the As vacancy (−). Far inside a band, a charge state that wasn't calculated can form first, so the true limit may lie less far inside."]}, "run_times": {"this_property": ["Our DFT code, r²SCAN single point, 2 runs (7 atoms): 3 s (54 k-points) and 5 s (256 k-points) on 4 vCPUs (Intel Xeon).", "Our DFT code, r²SCAN single point with band energies, 3 runs (7 atoms): from 3 s (54 k-points, bands at 3 k-points) to 6 s (54 k-points, bands at 36 k-points) on 4 vCPUs (Intel Xeon), summing to 13 s.", "Our DFT code, HSE06 single point (7 atoms, 54 k-points): 40 s on 16 vCPUs (Intel Xeon).", "Our DFT code, r²SCAN DFPT Γ-point phonons, permittivity and Born charges with their ground state (7 atoms, 5×5×5 k-mesh, 6×6×6 k-mesh for the field's response in a reduced basis): 52 s on 16 vCPUs (Intel Xeon).", "pydefect, finite-size charge corrections, 141 runs: 1 to 4 s each on 4 vCPUs (AMD EPYC), summing to 5.2 min.", "Our DFT code, r²SCAN DFPT permittivity and Born charges with their ground state (7 atoms, 5×5×5 k-mesh, 6×6×6 k-mesh for the field's response in a reduced basis): 2.2 min on 4 vCPUs (Intel Xeon).", "Our DFT code, RPA@r²SCAN dielectric matrix at one q-point with its ground state (7 atoms, 4 k-points, 779 empty bands, 150 eV screening cutoff): 16 s on 16 vCPUs (AMD EPYC).", "Our DFT code, DD-RSH-CAM single point (7 atoms, 54 k-points): 12 s on 16 vCPUs (AMD EPYC).", "Its runs, timed or not, include those on the perfect crystal, and any on an element, but not those behind its hull of competing phases."]}}